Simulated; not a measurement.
{"formula": "Eu4N2HBr", "space_group": "R-3m", "property": "plasma frequency and Fermi velocity", "method": {"name": "r²SCAN", "program": "The DFT code and BoltzTraP2 26.3.1", "known_error": "In our tests on 28 metals, its plasma frequencies missed the measured ones by 13% in the median and were mostly too high, most of all in the magnets Fe and FeSn, at 1.7 and 2.6 times the measured."}, "notes": ["BoltzTraP2 interpolated the bands from 420 irreducible k-points. The sums over the Fermi surface are at 300 K, without spin–orbit coupling. The plasma frequency is Drude's, unscreened. All electrons are taken to have one mean free path λ, which isn't calculated. Correlations that make electrons heavier are left out.", "r²SCAN puts europium's filled 4f states too high, so the real crystal may be a semiconductor, with no Fermi surface.", "These are the figures of the magnetic order that is given, and can change much with that order.", "The remaining notes are on the crystal's structure and ground state.", "r²SCAN can make the volume of a compound of divalent Eu 5% too small.", "r²SCAN can choose the wrong magnetic order in a metal."], "caution": "The crystal's structure or ground state is in some doubt; see the notes after the results.", "structure": {"cell": {"a": 3.705, "c": 39.972}, "sites": [["Eu", "6c", 0, 0, 0.1082], ["Eu", "6c", 0, 0, 0.374], ["N", "6c", 0, 0, 0.2577], ["H", "3a", 0, 0, 0], ["Br", "3b", 0, 0, 0.5]], "relaxed_in": "r²SCAN", "starting_structure": "a calculated one, made by putting other elements into a structure from the Materials Project or the Crystallography Open Database and relaxing it with the learned potential PET-OMat"}, "values": {"plasma_frequency_eV": 0.98, "rms_fermi_velocity_1e5_m_per_s": 0.96, "resistivity_times_mean_free_path_1e-16_ohm_m2": 67.5, "lowest_plasma_frequency_eV": 0.38, "highest_plasma_frequency_eV": 1.18, "resistivity_times_mean_free_path_along_best_axis_1e-16_ohm_m2": 50.8, "resistivity_times_mean_free_path_along_worst_axis_1e-16_ohm_m2": 196, "spin_polarisation_of_current_percent": 100}, "ground_state": {"method": "r²SCAN", "program": "dft", "energy_above_hull_meV_per_atom": 5, "magnetic_order": "ferromagnetic", "kind_of_order_is_decided_in_this_method": false}, "notes_on_the_results": {"notes": ["The plasma frequency is 1.18 eV in the ab plane and 0.38 along c, with a root mean square of 0.98.", "The resistivity times λ is 50.8 × 10⁻¹⁶ Ω m² in the ab plane and 196 along c, with a harmonic mean of 67.5.", "The mean plasma frequency is 0.98 eV for the majority spin and 0.00 eV for the minority spin, which add in squares. In these sums the two spins have 0.79 and 0.00 states per eV and atom. With one relaxation time, the current's spin polarisation is 100%, in favour of the majority spin.", "The remaining notes are on the crystal's structure and ground state.", "The magnetic order is undecided, since the lowest states are too close to rank with confidence.", "r²SCAN puts europium's filled 4f states too high, which often closes a gap, and then makes its magnetic order unreliable. In that functional the crystal's electrons nearly fill whole bands, so the real one may well be a semiconductor."]}, "run_times": {"this_property": ["r²SCAN single point with band energies, 5 runs (8 atoms, 722 k-points, spin-polarised): from 19 s (bands at 420 k-points) to 64 s (bands at 320 k-points) on 16 vCPUs, summing to 2.7 min.", "BoltzTraP2, band interpolation and Boltzmann transport, 3 runs (8 atoms): from 7 s (26 bands, 66 irreducible k-points) to 12 s (27 bands, 420 irreducible k-points) on 4 vCPUs (AMD EPYC), summing to 27 s.", "Together these used 46 vCPU-minutes."]}}